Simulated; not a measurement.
{"formula": "LiMoCl6", "space_group": "P1", "property": "relaxed structure and formation energy", "method": {"name": "r²SCAN+U+rVV10 (U = 2.7 eV on Mo)", "program": "dft", "known_error": "On oxides and halides with a U in our tests, it missed measured formation enthalpies by 0.03 eV per atom and volumes by 2% on average. Its competing phases and elements may have used any of our builds. Put on one zero, their energies agreed within 0.13 meV per atom in nine of ten, but about one magnetic run in fifty ended in another state."}, "notes": ["A learned potential took the relaxation's first steps, and DFT finished it. No distortion of lower symmetry was looked for, except any that an order of spins or orbitals brings, so the crystal may be unstable against one.", "The hull is built from a list of measured and predicted phases of these elements, in the same method. Most of those were relaxed by a learned potential and then loosely by DFT, which in a few left the potential's cell as it was.", "The energies of the metals with a U, and of O₂, F₂ and Cl₂, each have a shift that is fitted to measured formation enthalpies.", "A label such as Li1 counts that element's sites, in the structure's order.", "The formation energy is relative to bcc Li, Mo's fitted energy and Cl₂'s fitted energy.", "Our list of phases has no other structure of this formula, so none was compared.", "r²SCAN+U+rVV10 can choose the wrong magnetic order, or give one to a crystal that really has none.", "With a U, an order of the d orbitals can distort a crystal far more than it really does."], "caution": "Some of these results are doubtful; see the notes after them.", "structure": {"cell": {"a": 9.065, "b": 9.071, "c": 9.099, "alpha": 85.07, "beta": 85.15, "gamma": 85.23}, "sites": [["Li", "1a", 0, 0, 0], ["Li", "1a", 0.0013, 0.5042, 0.4989], ["Li", "1a", 0.4945, 0.4995, 0.9977], ["Li", "1a", 0.8355, 0.3359, 0.8345], ["Mo", "1a", 0.1662, 0.6683, 0.1666], ["Mo", "1a", 0.1828, 0.161, 0.6596], ["Mo", "1a", 0.6582, 0.6839, 0.6596], ["Mo", "1a", 0.6597, 0.1592, 0.1822], ["Cl", "1a", 0.0819, 0.9359, 0.7404], ["Cl", "1a", 0.0846, 0.4349, 0.241], ["Cl", "1a", 0.0905, 0.7461, 0.4041], ["Cl", "1a", 0.091, 0.2427, 0.9025], ["Cl", "1a", 0.2427, 0.0831, 0.4311], ["Cl", "1a", 0.2435, 0.406, 0.596], ["Cl", "1a", 0.2432, 0.5905, 0.9301], ["Cl", "1a", 0.2437, 0.9061, 0.0943], ["Cl", "1a", 0.4035, 0.5977, 0.2418], ["Cl", "1a", 0.4088, 0.0983, 0.7416], ["Cl", "1a", 0.4286, 0.7436, 0.5848], ["Cl", "1a", 0.4319, 0.2425, 0.0854], ["Cl", "1a", 0.5838, 0.9302, 0.2416], ["Cl", "1a", 0.5886, 0.434, 0.7448], ["Cl", "1a", 0.5947, 0.2428, 0.4071], ["Cl", "1a", 0.5954, 0.7434, 0.9043], ["Cl", "1a", 0.7402, 0.4033, 0.0902], ["Cl", "1a", 0.7414, 0.5856, 0.4334], ["Cl", "1a", 0.7416, 0.9093, 0.5938], ["Cl", "1a", 0.7454, 0.0897, 0.9334], ["Cl", "1a", 0.9012, 0.5931, 0.7418], ["Cl", "1a", 0.9051, 0.0993, 0.2417], ["Cl", "1a", 0.9309, 0.7433, 0.0868], ["Cl", "1a", 0.934, 0.2489, 0.5885]], "relaxed_in": "r²SCAN+U+rVV10 (U = 2.7 eV on Mo)", "before_relaxation": {"source": "a guess, made by putting other elements into another crystal's structure, and relaxing or resizing it with learned potentials", "space_group": "R3", "cell": {"a": 12.498, "c": 17.829}, "sites": [["Li", "3a", 0, 0, 0], ["Li", "9b", 0.0013, 0.4987, 0.6655], ["Mo", "3a", 0, 0, 0.3277], ["Mo", "9b", 0.0117, 0.5067, 0.3276], ["Cl", "9b", 0.0139, 0.1798, 0.7359], ["Cl", "9b", 0.0147, 0.8328, 0.5837], ["Cl", "9b", 0.0157, 0.6817, 0.7381], ["Cl", "9b", 0.0204, 0.339, 0.5842], ["Cl", "9b", 0.1537, 0.0023, 0.4043], ["Cl", "9b", 0.1579, 0.1464, 0.2523], ["Cl", "9b", 0.1638, 0.4866, 0.7378], ["Cl", "9b", 0.1642, 0.6746, 0.5895]]}}, "values": {"formation_energy_eV_per_atom": -1.187, "energy_above_hull_meV_per_atom": 8, "band_gap_eV": 0.7, "gap_is_direct": false, "least_direct_gap_eV": 0.77, "density_g_per_cm3": 2.83, "volume_Å3_per_atom": 23.14, "magnetic_order": "ferromagnetic", "kind_of_order_is_decided_in_this_method": true, "net_moment_μB_per_formula_unit": 1.0, "dimensions_of_bonding": 2, "is_polar": true, "nearest_neighbours_Å": {"Mo–Cl": 2.25, "Li–Cl": 2.46}, "neighbours": {"Li1, Li2, Li3 and Li4": "6 Cl at 2.46 to 2.52 Å [LiCl₆ octahedron, angles 81 to 96°]", "Mo1, Mo2, Mo3 and Mo4": "6 Cl at 2.25 to 2.45 Å [MoCl₆ octahedron, angles 84 to 96°]", "Cl1, Cl2, Cl3, Cl6, Cl7, Cl8, Cl9, Cl12, Cl16, Cl18, Cl22 and Cl23": "1 Mo at 2.33 to 2.36 Å and 1 Li at 2.46 to 2.52 Å", "Cl4, Cl14, Cl17, Cl20, Cl21 and Cl24": "1 Mo at 2.44 to 2.45 Å and 2 Li at 2.48 to 2.52 Å", "Cl5, Cl10, Cl11, Cl13, Cl15 and Cl19": "1 Mo at 2.25 to 2.26 Å"}, "shortest_distances_of_other_pairs_Å": {"Li–Mo": 3.52, "Li–Li": 3.55}, "lowest_mixture_of_other_formulas": [{"formula": "Li2MoCl6", "space_group": "R-3", "share_of_atoms": 0.562, "formation_energy_eV_per_atom": -1.524, "structure_is_from": "our own calculations"}, {"formula": "MoCl5", "space_group": "P-1", "share_of_atoms": 0.375, "formation_energy_eV_per_atom": -0.9, "structure_is_from": "the Materials Project"}, {"formula": "Cl2", "share_of_atoms": 0.062}], "energy_above_that_mixture_meV_per_atom": 8}, "notes_on_the_results": {"notes": ["The crystal's structure is within 0.1 Å of space group R3.", "The crystal's relaxation began in space group R3 with 32 atoms in the primitive cell, and didn't keep that symmetry.", "Through their 6 Cl, Li1 to Li3 each share edges with 1 Li and 3 Mo. Through its 6 Cl, Li4 shares edges with 3 Li and 3 Mo. Through its 6 Cl, each Mo shares edges with 3 Li.", "The strongest bonds, judged by their lengths, form layers, and the shortest contact between those is Cl–Cl at 3.49 Å.", "The relaxed crystal is itself among the listed phases, one built by analogy with a form of LiWCl₆.", "Occupations of the d shells' natural orbitals, out of 1 for each spin, with U = 2.7 eV on Mo: Mo1, majority 0.98, 0.49, 0.48, 0.39, 0.37 and minority 0.45 × 2, 0.28, 0.27, 0.21; Mo4, majority 0.98, 0.48 × 2, 0.39, 0.38 and minority 0.44 × 2, 0.29 × 2, 0.22; Mo2, majority 0.98, 0.48 × 2, 0.38 × 2 and minority 0.44 × 2, 0.29 × 2, 0.22; Mo3, majority 0.98, 0.48, 0.47, 0.39, 0.38 and minority 0.44 × 2, 0.29 × 2, 0.22.", "The electrons with a U may settle in several states, and this is the lowest that a search found in this cell. The orbitals with a U have less symmetry than the starting structure, and the atoms were free to follow.", "The band gap is indirect, from a point near k = (0.33, 0.28, 0.29) to Γ. Both edges of the gap belong to the majority spin. The least direct gap within one spin lies at a point near k = (0.23, 0.21, 0.24). Here k is in the reciprocal axes of the conventional cell.", "The gap in r²SCAN+U+rVV10 may be too narrow, but a U on Mo or W can also open a gap in a crystal that is really a metal."]}, "run_times": {"relaxation_and_ground_state": ["The learned potential PET-MAD, first guess at the structure, which DFT may not use (32 atoms): 12 s on 4 vCPUs (AMD EPYC).", "r²SCAN+U+rVV10 single point, 2 runs (32 atoms): 37 s (32 k-points, light settings) and 60 s (3×3×3 k-mesh, spin-polarised) on 16 vCPUs.", "r²SCAN+U+rVV10 search for the lowest filling of the orbitals, 2 runs (32 atoms, 4 k-points, spin-polarised, light settings): 16 to 38 min each on 4 vCPUs (Intel Xeon).", "r²SCAN+U+rVV10 search for the lowest filling of the orbitals, 3 runs (32 atoms, 4 k-points, spin-polarised, light settings): 71 s to 8.8 min each on 16 vCPUs (Intel Xeon), summing to 16 min.", "r²SCAN+U+rVV10 single point, 17 runs (spin-polarised): from 11 s (32 atoms, 8 k-points, light settings) to 3.4 min (32 atoms, 32 k-points, light settings) on 16 vCPUs, summing to 18 min.", "r²SCAN+U+rVV10 relaxation, 7 runs (spin-polarised): from 53 s (32 atoms, 54 k-points, 2 steps) to 28 min (64 atoms, 3×3×3 k-mesh, 13 steps) on 16 vCPUs (Intel Xeon), summing to 63 min.", "r²SCAN+U+rVV10 relaxation, 7 runs (32 atoms, spin-polarised): from 85 s (54 k-points, 2 steps) to 37 min (36 k-points, 17 steps) on 16 vCPUs (Intel Xeon), summing to 73 min.", "r²SCAN+U+rVV10 single point, 4 runs (32 atoms, spin-polarised): from 26 s (8 k-points, light settings) to 4.8 min (16 k-points) on 16 vCPUs (Intel Xeon), summing to 8.3 min.", "r²SCAN+U+rVV10 single point (32 atoms, 16 k-points, spin-polarised): 4.7 min on 4 vCPUs (Intel Xeon).", "r²SCAN+U+rVV10 single point with band energies, 2 runs (32 atoms, 54 k-points, spin-polarised): 4.0 min (bands at 45 k-points) and 6.8 min (bands at 140 k-points) on 16 vCPUs (Intel Xeon).", "Together these used 55 vCPU-hours."]}}